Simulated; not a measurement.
{"formula": "Zr3As2", "space_group": "Pnma", "property": "optical response and colour of a metal", "method": {"name": "r²SCAN", "program": "dft", "known_error": "In our tests on 21 metals, its reflectance near 633 nm missed the measured one by 4 percentage points in the median, but by 19 to 28 in copper, TiN and AuAl₂, and in an earlier test by 38 in VN."}, "notes": ["The spectrum is that of independent particles, without local fields or spin–orbit coupling. The free electrons' damping isn't calculated, but taken as 0.1 eV. The transitions between bands are smeared by 0.1 eV, and their lifetimes, which would smooth peaks and dips, are left out.", "A reflectance is a flat surface's at normal incidence, and the colour is that of its mirror reflection in daylight. They and ε are means over polarisations. The film is free-standing and has that mean ε, and the sunlight is AM1.5G. The sphere is far smaller than the wavelength, and a value for a range is a mean over photon energy.", "The lowest plasmon is taken as the first energy at which ε₁ rises through zero with an ε₂ under 2, or under 5 if that zero is sharp. The strongest peak of energy loss can lie far higher. Over 8 eV ε₁ often grazes zero, so the plasmon can be many eV wide, and another zero could have counted. Its energy hasn't been tested against measurement."], "values": {"unscreened_plasma_energy_of_free_electrons_eV": 2.12, "least_unscreened_plasma_energy_over_polarisations_eV": 1.76, "polarisation_of_plasmon_and_onset": "along c", "lowest_plasmon_eV": 18.66, "interband_onset_eV": null, "reflectance_percent": {"450 nm": 41, "550 nm": 43, "633 nm": 50, "650 nm": 50}, "permittivity_at_633_nm": {"ε1": 1.6, "ε2": 18}, "interband_ε2": {"0.5 eV": 51, "0.75 eV": 40, "1 eV": 30, "1.25 eV": 27, "1.5 eV": 23, "2 eV": 17, "3 eV": 13, "5 eV": 10}, "colour_CIELAB": {"L*": 73, "a*": 3, "b*": 4, "C*": 5}, "sunlight_absorbed_by_an_opaque_piece_percent": 48, "daylight_through_a_10_nm_film_percent": 31, "width_of_hyperbolic_range_eV": 0.0, "absorption_of_a_small_sphere_in_water_um2_per_um3": {"400 to 700 nm": 15, "700 to 1350 nm": 5.6}, "mean_interband_ε2_from_800_to_2500_nm": 33}, "structure": {"cell": {"a": 10.59, "b": 3.763, "c": 10.144}, "sites": [["Zr", "4c", 0.0442, 0.25, 0.1257], ["Zr", "4c", 0.2154, 0.25, 0.7966], ["Zr", "4c", 0.375, 0.25, 0.0677], ["As", "4c", 0.3061, 0.25, 0.5013], ["As", "4c", 0.4723, 0.25, 0.8212]], "relaxed_in": "r²SCAN", "starting_structure": "a calculated one from the Materials Project"}, "ground_state": {"method": "r²SCAN", "program": "dft", "energy_above_hull_meV_per_atom": 0, "magnetic_order": "none"}, "notes_on_the_results": {"notes": ["The free electrons' plasma energy is 2.12 eV (2.0 along a, 1.8 along b and 2.5 along c). The plasmon is given for light polarised along c, where the crystal conducts best. That polarisation's ε₁ first rises through zero at 0.73 eV, but with an ε₂ of 40 that is too damped to count as a plasmon. The lowest zero that is sharp, or has little loss, is the plasmon at 18.66 eV.", "For light polarised along c, the ε₂ of the transitions between bands is already over 1 at 0.3 eV, the lowest energy that is looked at, so no onset is given. A clear window, in which it stays under 1 just above the plasmon, is looked for only where the plasmon lies under 5 eV.", "At 633 nm, depending on the polarisation, it reflects 52% along a, 47% along b and 52% along c, a contrast of 5 points.", "The absorption of a small sphere of it in water has no strong, clear peak between 0.5 and 5 eV, but rises to 41 μm² per μm³ by 5 eV. The sphere's plasmon needs ε₁ near −3.5 and a small ε₂.", "From 5.91 eV to 6.38 eV, ε₁ is negative for one polarisation and positive for another, and that is the widest of several such stretches. But to count as hyperbolic it has to be larger in size than ε₂ in both, and no such range is 0.05 eV wide. Within that stretch it comes nearest at 6.20 eV, where ε is 0.78 + 9.1i along a, 0.10 + 8.7i along b and −1.6 + 9.7i along c."]}, "run_times": {"this_property": ["r²SCAN single point with independent-particle optics (20 atoms, 144 k-points, 176 empty bands): 61 min on 16 vCPUs (Intel Xeon)."]}}